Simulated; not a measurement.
{"formula": "BaZrS3", "space_group": "Pnma", "property": "relaxed structure and ground state", "method": {"name": "RPBE", "program": "dft", "in_general": "The crystal is relaxed with density functional theory in a plane-wave PAW code, using RPBE, a GGA functional, with spin. DFT starts from a learned potential's guess (PET-MAD or PET-OMat) where that lies near the starting structure, and from the starting structure too where the guess goes far. A few collinear magnetic orders are tried wherever a moment survives, and the relaxation keeps the starting symmetry unless such an order lowers it. All this is at 0 K, for perfectly ordered crystals, without zero-point energy, spin–orbit coupling, a Hubbard U or long-range dispersion forces."}, "values": {"volume_Å3_per_atom": 26.01, "density_g_per_cm3": 4.15, "formation_energy_eV_per_atom": -1.777, "band_gap_eV": 1.14, "least_direct_gap_eV": 1.14, "magnetic_order": "none"}, "structure": {"cell": {"a": 7.229, "b": 10.123, "c": 7.108}, "sites": [["Ba", "4c", 0.0491, 0.25, 0.4892], ["Zr", "4a", 0, 0, 0], ["S", "4c", 0.4922, 0.25, 0.5638], ["S", "8d", 0.2121, 0.5335, 0.7122]], "relaxed_in": "RPBE", "starting_structure": "a calculated one from the Materials Project", "before_relaxation": {"space_group": "Pnma", "cell": {"a": 7.134, "b": 10.042, "c": 7.064}, "sites": [["Ba", "4c", 0.043, 0.25, 0.4912], ["Zr", "4a", 0, 0, 0], ["S", "4c", 0.4942, 0.25, 0.5609], ["S", "8d", 0.2133, 0.5318, 0.7134]]}}, "notes_on_the_results": {"notes": ["Relaxed BaZrS₃: space group Pnma, 20 atoms in the primitive cell, 26.01 Å³ per atom, 4.15 g/cm³", "Neighbours: Ba has 10 S (8 at 3.20 to 3.48 and 2 at 3.95 to 4.06 Å) [2 more S at 4.32 Å]. Zr has 6 S (2 at 2.57, 2 at 2.58 and 2 at 2.59 Å) [ZrS₆ octahedron]. S1 has 2 Zr at 2.57 Å (160° apart) and 4 Ba (2 at 3.20 to 3.25 and 2 at 3.95 to 4.06 Å). S2 has 2 Zr at 2.58 and 2.59 Å (157° apart) and 3 Ba (1 at 3.23, 1 at 3.41 and 1 at 3.48 Å).", "Formation energy: −1.777 eV per atom, from bcc Ba (space group Im-3m), hcp Zr (space group P6_3/mmc) and orthorhombic S₈ (space group Fddd).", "Magnetism: no moments survive from a start with parallel spins.", "Band gap (RPBE): 1.14 eV, direct, at Γ."]}, "run_times": {"this_calculation": ["RPBE single point, 2 runs (20 atoms): 28 s (24 k-points, spin-polarised) and 46 s (90 k-points) on 4 vCPUs (Intel Xeon).", "RPBE relaxation (20 atoms, 24 k-points, 5 steps): 48 s on 4 vCPUs (Intel Xeon).", "RPBE single point with band energies (20 atoms, 24 k-points, bands at 42 k-points): 16 s on 16 vCPUs (AMD EPYC).", "RPBE single point with band energies (20 atoms, 24 k-points, bands at 18 k-points): 23 s on 4 vCPUs (Intel Xeon).", "Together these used 14 vCPU-minutes."]}}